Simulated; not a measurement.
{"formula": "Sr2YTaO6", "space_group": "C2/m", "property": "electric field gradients and quadrupole couplings", "method": {"name": "r²SCAN", "program": "dft", "known_error": "In our tests on 74 crystals, 83 quadrupole couplings of various elements lay typically 10% from the measured ones, and within 25% four times in five, though small ones can be far off."}, "notes": ["The gradients are for atoms at rest. Vzz is the tensor's principal value of largest size. A coupling is the size of eQVzz/h, for the isotope's tabulated quadrupole moment Q (Stone, IAEA, INDC(NDS)-0833, 2021). A site's number counts its element's sites in the structure's order.", "Spin–orbit coupling is left out, which can move the gradients at and beside Ta. In our tests it moved some heavy elements' by next to nothing, and Bi's in Bi₂Se₃ by over half.", "The remaining notes are on the crystal's structure and ground state.", "In a wide-gap oxide of Ti, V, Nb, Ta, Mo or W, the gap in r²SCAN is typically 0 to 15% below the measured edge of absorption, by our tests."], "caution": "Some of these results are doubtful; see the notes after them.", "structure": {"cell": {"a": 10.05, "b": 5.848, "c": 5.878, "beta": 125.07}, "sites": [["Sr", "4i", 0.2481, 0, 0.7352], ["Y", "2a", 0, 0, 0], ["Ta", "2d", 0, 0.5, 0.5], ["O", "4i", 0.2665, 0, 0.1781], ["O", "8j", 0.0493, 0.2617, 0.316]], "relaxed_in": "r²SCAN", "starting_structure": "a calculated one from the Alexandria database"}, "values": {"sites": {"Sr": {"Vzz_1e21_V_per_m2": -5.16, "asymmetry": 0.55, "isotope": "87Sr", "quadrupole_coupling_size_MHz": 38.1, "highest_NQR_line_MHz": 6.19}, "Y": {"Vzz_1e21_V_per_m2": -2.95, "asymmetry": 0.28}, "Ta": {"Vzz_1e21_V_per_m2": -3.69, "asymmetry": 0.66, "isotope": "181Ta", "quadrupole_coupling_size_MHz": 283, "highest_NQR_line_MHz": 57.9}, "O1": {"Vzz_1e21_V_per_m2": 1.16, "asymmetry": 0.85, "Vzz_axis": "along b", "isotope": "17O", "quadrupole_coupling_size_MHz": 0.718, "highest_NQR_line_MHz": 0.195}, "O2": {"Vzz_1e21_V_per_m2": 0.85, "asymmetry": 0.98, "isotope": "17O", "quadrupole_coupling_size_MHz": 0.527, "highest_NQR_line_MHz": 0.14}}}, "ground_state": {"method": "r²SCAN", "program": "dft", "energy_above_hull_meV_per_atom": 7, "magnetic_order": "none"}, "notes_on_the_results": {"notes": ["By Löwdin's projections, O1's p orbital along the axis of Vzz holds 1.66 electrons, and the two across it 1.67 each on average; O2's p orbital along the axis of Vzz holds 1.66 electrons, and the two across it 1.67 each on average. These counts move charge from anions to cations, so they compare only between sites with like neighbours, and to about 0.03 electron. In our tests an imbalance of under 0.2 electron followed the gradient poorly.", "Where the asymmetry is near 1, Vzz's sign and axis say little.", "The remaining notes are on the crystal's structure and ground state.", "The crystal lies 7 meV per atom above another structure of this formula, a measured one (COD 2100266) in space group P2_1/c."]}, "run_times": {"this_property": ["r²SCAN single point with electric field gradients (10 atoms, 300 k-points): 13 s on 4 vCPUs (AMD EPYC).", "r²SCAN single point (10 atoms, 300 k-points): 18 s on 4 vCPUs (AMD EPYC).", "Together these used 2.1 vCPU-minutes."]}}